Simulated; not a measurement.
{"conductor": "TiN (rock salt)", "boundary": "Σ15 (5-12)[11-2] symmetric tilt boundary", "disorientation_deg": 48.2, "series": ["The resistance of grain boundaries in TiN (rock salt): symmetric tilt about [11-2]", "The resistance of the Σ15 (5-12)[11-2] symmetric tilt boundary in cubic conductors"], "method": "Landauer transmission at zero bias between two semi-infinite perfect crystals, from plane-wave PAW DFT in our DFT code, in r²SCAN, PBEsol and LAK (the meta-GGA of Lebeda, Aschebrock and Kümmel), all on one structure. The junction's potential comes from a slab of 252 atoms, with about 15 Å or more of each crystal, k-points that span 57 Å or more, Fermi–Dirac occupations at 300 K and no search for lower electronic states. Each crystal's potential comes from a bulk run of its own. The plane waves fade out smoothly around 510 eV in r²SCAN, 480 eV in PBEsol and 570 eV in LAK. The conductance per area, G, is averaged over the electrons' energies at 300 K, with the atoms at rest, and is summed over 379 inequivalent k-points in r²SCAN, which the program refined. With G₁ and G₂ the perfect crystals' ballistic conductances, the specific resistance is 1/G − (1/G₁ + 1/G₂)/2, a formula that takes the arriving electrons' directions to be randomised. 1 fΩ m² is 10⁻¹⁵ Ω m². In r²SCAN, PBEsol and LAK we left out the program's second self-consistent run, at 300 K and on refined k-points.", "structure_found_by": "The clean boundary is flat, ordered and at 0 K. 538 trials on interatomic potentials, ranked by the learned potential PET-MAD, proposed its forms, at the crystal's own composition. r²SCAN relaxed the best in a periodic bicrystal, whose boundaries are about 13 Å apart, and this is the lowest that ended soundly, or the simplest that ties with it. It was then set between two perfect crystals at r²SCAN's lattice, which were held at the offset of that bicrystal's grains, and r²SCAN relaxed the 20 Å between them again, in a slab with about 7 Å or more of each.", "tests": "On 15 ordered grain boundaries in 11 conductors, 25 Å of each crystal in the slab changed the resistance by at most 0.5%. Relaxing a region about 10 Å thicker around each of those boundaries changed its resistance by at most 2%. As a second code, SIESTA with TBtrans repeated 200 of our smaller ordered boundaries in PBEsol, on the same structures and by the same formula. Of those, 95 had a guest, and 183 were drawn at random. It gave no result on 2 more. Our DFT code's whole resistance differed from SIESTA's by a median 1.3%, and by at most 20%.", "lab_check": "We found no usable measurement of the resistance of a boundary or fault in such a compound. On elemental metals' clean boundaries this method missed its lab check, as in earlier studies, since real polycrystals resisted up to several times as much.", "results": {"r²SCAN": {"specific_resistance_fOhm_m2": 2.37, "conductance_per_fOhm_m2": 0.3135, "perfect_crystal's_ballistic_conductance_per_fOhm_m2": 1.22, "percent_of_channels_reflected": 74.4, "program's_estimate_of_the_k_sum's_error_in_the_conductance_percent": 0.8}, "PBEsol": {"specific_resistance_fOhm_m2": 2.29, "conductance_per_fOhm_m2": 0.3215, "perfect_crystal's_ballistic_conductance_per_fOhm_m2": 1.22, "percent_of_channels_reflected": 73.7, "program's_estimate_of_the_k_sum's_error_in_the_conductance_percent": 0.8}, "LAK": {"specific_resistance_fOhm_m2": 2.45, "conductance_per_fOhm_m2": 0.3061, "perfect_crystal's_ballistic_conductance_per_fOhm_m2": 1.23, "percent_of_channels_reflected": 75.0, "program's_estimate_of_the_k_sum's_error_in_the_conductance_percent": 0.8}}, "range_across_methods_as_percent_of_their_mean": 6.7, "resistivity_that_one_such_boundary_across_a_line_every_10_nm_would_add_uOhm_cm": {"r²SCAN": 23.7, "PBEsol": 22.9, "LAK": 24.5}, "copper_calculated_likewise": {"boundary": "Σ5 (210)[001] symmetric tilt boundary", "specific_resistance_fOhm_m2": {"r²SCAN": 0.142, "PBEsol": 0.14, "LAK": 0.146}, "this_boundary's_over_that": {"r²SCAN": 17, "PBEsol": 16, "LAK": 17}}, "the_boundary": {"about": "In r²SCAN, for the clean boundary in the periodic bicrystal. A bond joins unlike atoms within 2.64 Å. An atom is disturbed if its neighbours lie, as a root mean square, over a tenth of the shortest bond from their places in either grain.", "lattice_constants_A": [4.232, 4.232, 4.232], "energy_J_m2": 2.602, "excess_volume_A3_per_A2": 1.11, "repeat's_area_A2": 49.1, "the_boundary's_plane_is": "a glide plane", "disturbed_atoms_per_nm2": 57.1, "net_bonds_missing_per_nm2": 24.5, "shortest_distances_A": {"bicrystal": {"N–N": 2.81, "N–Ti": 1.85, "Ti–Ti": 2.77}, "bulk": {"N–N": 2.99, "N–Ti": 2.12, "Ti–Ti": 2.99}}}, "its_electrons": {"method": "r²SCAN", "percent_reflected_at_0.15_eV_below_the_Fermi_level_at_it_and_0.15_eV_above": [77, 74, 72], "least_and_most_Bader_charge_e": {"between_the_crystals": {"N": [-1.92, -1.62], "Ti": [1.67, 1.92]}, "in_the_lower_crystal": {"N": -1.83, "Ti": 1.83}}}, "structure": {"repeat_in_the_plane_A": [[5.1833, 0.0, 0.0], [0.0, 9.4634, 0.0]], "lower_crystal": {"fills_the_heights_below_A": 3.257, "vectors_A": [[-5.1833, 0.0, 0.0], [0.0, -9.4634, 0.0], [-0.8639, 2.839, 0.3863]], "atoms_A": [["Ti", 2.592, -0.473, 4.223], ["N", 2.592, 2.366, 6.541]]}, "atoms_between_A": [["N", 4.317, 8.044, 3.441], ["Ti", 4.321, 3.313, 3.46], ["N", 3.46, 1.417, 3.831], ["Ti", 3.449, 6.155, 3.824], ["N", 2.593, 4.257, 4.223], ["Ti", 2.594, 8.992, 4.226], ["N", 1.727, 7.099, 4.606], ["Ti", 1.732, 2.355, 4.591], ["N", 0.868, 0.475, 5.005], ["Ti", 0.868, 5.201, 5.001], ["N", 0.005, 3.314, 5.392], ["Ti", -0.003, 8.046, 5.363], ["N", 4.318, 6.153, 5.778], ["Ti", 4.312, 1.425, 5.756], ["N", 3.457, 8.992, 6.163], ["Ti", 3.44, 4.266, 6.149], ["N", 2.598, 2.368, 6.543], ["Ti", 2.577, 7.101, 6.534], ["N", 1.718, 5.211, 6.911], ["Ti", 1.724, 0.482, 6.944], ["N", 0.859, 8.044, 7.299], ["Ti", 0.87, 3.316, 7.32], ["N", 0.001, 1.413, 7.682], ["Ti", 0.014, 6.153, 7.73], ["N", 4.322, 4.264, 8.085], ["Ti", 4.327, 8.97, 8.103], ["N", 3.443, 7.1, 8.473], ["Ti", 3.508, 2.358, 8.481], ["Ti", 2.597, 5.219, 8.8], ["N", 2.6, 0.477, 8.873], ["Ti", 1.699, 8.045, 9.234], ["N", 1.735, 3.318, 9.25], ["Ti", 0.836, 1.404, 9.607], ["N", 0.852, 6.151, 9.653], ["Ti", 5.091, 4.309, 10.057], ["N", 0.001, 8.988, 10.059], ["N", 4.332, 2.372, 10.419], ["Ti", 4.257, 7.106, 10.48], ["Ti", 3.388, 0.473, 10.734], ["N", 3.421, 5.208, 10.777], ["Ti", 2.583, 3.337, 11.026], ["N", 2.57, 8.068, 11.195], ["Ti", 1.715, 6.091, 11.454], ["N", 1.807, 1.426, 11.613], ["Ti", 0.979, 8.953, 11.951], ["N", 0.985, 4.222, 12.027], ["Ti", 0.223, 2.416, 12.155], ["N", 0.061, 7.133, 12.167], ["N", 0.061, 2.402, 13.999], ["Ti", 0.223, 7.148, 14.011], ["N", 0.985, 8.954, 14.139], ["Ti", 0.979, 4.221, 14.215], ["N", 1.807, 6.158, 14.553], ["Ti", 1.715, 1.359, 14.712], ["N", 2.57, 3.336, 14.971], ["Ti", 2.583, 8.069, 15.14], ["N", 3.421, 0.476, 15.389], ["Ti", 3.388, 5.205, 15.432], ["Ti", 4.257, 2.374, 15.686], ["N", 4.332, 7.104, 15.747], ["N", 0.001, 4.257, 16.107], ["Ti", 5.091, 9.041, 16.109], ["N", 0.852, 1.42, 16.513], ["Ti", 0.836, 6.136, 16.559], ["N", 1.735, 8.05, 16.915], ["Ti", 1.699, 3.313, 16.932], ["N", 2.6, 5.208, 17.293], ["Ti", 2.597, 0.488, 17.366], ["Ti", 3.508, 7.09, 17.684], ["N", 3.443, 2.368, 17.693], ["Ti", 4.327, 4.238, 18.062], ["N", 4.322, 8.995, 18.081], ["Ti", 0.014, 1.422, 18.436], ["N", 0.001, 6.144, 18.483], ["Ti", 0.87, 8.048, 18.846], ["N", 0.859, 3.312, 18.867], ["Ti", 1.724, 5.214, 19.222], ["N", 1.718, 0.48, 19.255], ["N", 2.598, 7.1, 19.623], ["Ti", 2.577, 2.369, 19.632], ["N", 3.457, 4.261, 20.003], ["Ti", 3.44, 8.997, 20.017], ["N", 4.318, 1.421, 20.388], ["Ti", 4.312, 6.157, 20.41], ["N", 0.005, 8.045, 20.774], ["Ti", -0.003, 3.315, 20.803], ["N", 0.868, 5.207, 21.161], ["Ti", 0.868, 0.47, 21.165], ["N", 1.727, 2.367, 21.559], ["Ti", 1.732, 7.086, 21.575], ["N", 2.593, 8.989, 21.943], ["Ti", 2.594, 4.261, 21.939], ["N", 3.46, 6.149, 22.335], ["Ti", 3.449, 1.423, 22.342], ["N", 4.317, 3.312, 22.725], ["Ti", 4.321, 8.045, 22.705]], "upper_crystal": {"fills_the_heights_above_A": 22.908, "vectors_A": [[5.1833, 0.0, 0.0], [0.0, 9.4634, 0.0], [0.8639, -2.839, 0.3863]], "atoms_A": [["Ti", 2.592, 9.937, 17.306], ["N", 2.592, 7.098, 19.624]]}}, "run_times": ["r²SCAN relaxation between two leads, in our DFT code (168 atoms): 297 s on 32 vCPUs (AMD EPYC 9755).", "r²SCAN transmission in our DFT code (252 atoms): 155 s on one H100.", "PBEsol transmission in our DFT code (252 atoms): 132 s on one H100.", "LAK transmission in our DFT code (252 atoms): 187 s on one H100."]}